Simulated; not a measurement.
{"formula": "Tl2MnAcCl8", "space_group": "P-1", "property": "refractive index and optical absorption", "method": {"name": "r²SCAN+U+rVV10 by independent particles, moved to HSE06's gap, without excitons, local fields, phonons or spin–orbit coupling", "program": "dft", "known_error": "We have no test on magnets, and in our tests on 54 other crystals with direct gaps over 1.2 eV, it missed the refractive index measured below the gap by 3% on average."}, "notes": ["In a magnet one shift for all transitions is crude, and those within an ion's own shell, which colour many such crystals, are missing. If p, d or f levels of Tl form a band edge, spin–orbit coupling mixes them, which can brighten a weak or forbidden transition, though not one that parity forbids, and can shrink the spread between polarisations.", "The onsets share the error of HSE06's gap. In our tests on 44 magnetic insulators of 3d metals, HSE06 missed the measured gap, mostly an edge of absorption, by 0.7 eV on average, and was usually too wide.", "The remaining notes are on the crystal's structure and ground state.", "In our tests on five chlorides and bromides, the gap in r²SCAN with a U was up to 1.5 eV too narrow.", "r²SCAN+U+rVV10 can choose the wrong magnetic order, or give one to a crystal that really has none."], "caution": "The crystal's structure or ground state is in some doubt; see the notes after the results.", "values": {"refractive_index_at_long_wavelengths": 2.02, "electronic_permittivity": 4.06, "refractive_index_at_589_nm": 2.15, "refractive_index_at_589_nm_by_polarisation": {"at 18° from b": 1.95, "at 34° from c": 2.1, "at 43° from a": 2.39}, "birefringence_at_long_wavelengths": 0.227, "birefringence_at_589_nm": 0.434, "abbe_number": null, "onset_of_direct_absorption_at_1_per_μm_eV": 1.92, "onset_above_band_gap_eV": 0.16, "onset_of_direct_absorption_at_10_per_μm_eV": 2.98, "direct_absorption_at_589_nm_per_μm": 2.5, "efficiency_of_an_ideal_solar_cell_0.5_μm_thick_by_direct_absorption_percent": 22.3}, "structure": {"cell": {"a": 6.164, "b": 7.001, "c": 8.15, "alpha": 77.48, "beta": 79.91, "gamma": 77.46}, "sites": [["Tl", "2i", 0.4056, 0.4318, 0.8121], ["Mn", "1a", 0, 0, 0], ["Ac", "1b", 0, 0, 0.5], ["Cl", "2i", -0.0404, 0.2636, 0.7544], ["Cl", "2i", 0.094, 0.2456, 0.1697], ["Cl", "2i", 0.3562, 0.9097, 0.8909], ["Cl", "2i", 0.4495, 0.7653, 0.4967]], "relaxed_in": "r²SCAN+U+rVV10 (U = 1.7 eV on Mn)", "starting_structure": "a calculated one from the Alexandria database"}, "ground_state": {"method": "r²SCAN+U+rVV10", "program": "dft", "energy_above_hull_meV_per_atom": 121, "magnetic_order": "antiferromagnetic", "kind_of_order_is_decided_in_this_method": false}, "notes_on_the_results": {"notes": ["Every transition is moved up by 0.79 eV, which makes the least direct gap 1.81 eV, as in HSE06. The band gap in HSE06 is 1.76 eV, and without phonons nothing is absorbed between the two.", "The transition across r²SCAN+U+rVV10's least direct gap is weak: its Kane energy 2|p|²/m is 0.01 eV, as a mean over polarisations. No transition at that point up to 3.0 eV higher has a mean Kane energy of 1 eV.", "Some polarisation reaches 1 per μm at 1.86 eV, and each has done so by 2.15 eV. But they don't all reach it at once until 2.62 eV.", "Up to 9 eV, the mean ε₂, smoothed by 0.1 eV, has peaks of 1.3 at 3.0 eV, 1.6 at 5.0 eV and 5.5 at 7.1 eV.", "Light of 589 nm lies above the direct gap, so the index there is the real part of a complex one, which we haven't tested and which can change fast with the wavelength. The mean index doesn't rise from 656 nm to 486, where it is 2.19 and 2.15, so it has no Abbe number.", "Sunlight (AM1.5G) offers 20.7 mA/cm² above the band gap of 1.76 eV, of which a film 500 nm thick on a mirror, with no reflection at its front, absorbs 16.6. With only the radiative loss of a perfect absorber with that gap, a film's efficiency would be 22.3%.", "The remaining notes are on the crystal's structure and ground state.", "The crystal's relaxation moved far from the starting structure.", "The magnetic order is undecided, since the lowest states are too close to rank with confidence.", "The gap depends on the order: in r²SCAN+U+rVV10 and on the same k-points, another state, with a net moment of 4.0 μB per formula unit, has a gap that is 0.10 eV narrower."]}, "run_times": {"this_property": ["HSE06 single point with band energies (24 atoms, 6 k-points, bands at 4 k-points, spin-polarised): 48 s on 32 vCPUs (Intel Xeon).", "r²SCAN+U+rVV10 single point with independent-particle optics, 2 runs (24 atoms, 60 k-points, spin-polarised): 1.8 min (1 k-point for the optics, 71 empty bands) and 67 min (152 empty bands, k·p interpolation between the k-points) on 16 vCPUs (Intel Xeon).", "Together these used 19 vCPU-hours."]}}